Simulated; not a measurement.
{"formula": "RbPrSe2", "space_group": "R-3m", "property": "Bader charges", "method": {"name": "r²SCAN+rVV10, with Bader's analysis of the density", "program": "our DFT code", "known_error": "In our tests on ten compounds of lanthanides with 4f in the core, our DFT code's charge on the lanthanide was 0.03 to 0.08 e higher than VASP's, and no other element's differed by more."}, "notes": ["A Bader charge is not an oxidation state: in a salt it's usually smaller, and in an alloy it also counts how the atoms share the space.", "Our own script averages the atoms' charges, and gives any maximum of the density on a bond between two like atoms of a non-metal or metalloid to those atoms.", "The remaining notes are on the crystal's structure and ground state.", "Pr is calculated as trivalent, with its 4f electrons held in the core, so their moment and levels are left out. Its PAW file is pslibrary's, regenerated with an added f projector that was set by agreement with VASP.", "The gap in r²SCAN+rVV10 is usually too narrow, but the 4f levels that are left out, above all Pr's and Tb's, can really lie inside a wide gap, and make the real one narrower still."], "structure": {"cell": {"a": 4.37, "c": 23.75}, "sites": [["Rb", "3a", 0, 0, 0], ["Pr", "3b", 0, 0, 0.5], ["Se", "6c", 0, 0, 0.2351]], "relaxed_in": "r²SCAN+rVV10", "starting_structure": "a measured one from the Crystallography Open Database"}, "values": {"mean_charges_e": {"Rb": 0.79, "Pr": 1.9, "Se": -1.35}, "mean_basin_volumes_Å3": {"Rb": 28.7, "Pr": 21.0, "Se": 40.6}}, "ground_state": {"method": "r²SCAN+rVV10", "program": "our DFT code", "energy_above_hull_meV_per_atom": 0, "magnetic_order_without_4f_moments": "none"}, "run_times": {"this_property": ["Our DFT code, r²SCAN+rVV10 single point with Bader charges (4 atoms, 338 k-points): 7 s on 4 vCPUs (AMD EPYC)."]}}